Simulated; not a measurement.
{"formula": "La4PdIn3", "space_group": "P4/mmm", "property": "optical response and colour of a metal", "method": {"name": "r²SCAN", "program": "dft", "known_error": "In our tests on 21 metals, its reflectance near 633 nm missed the measured one by 4 percentage points in the median, but by 19 to 28 in copper, TiN and AuAl₂, and in an earlier test by 38 in VN."}, "notes": ["The spectrum is that of independent particles, without local fields or spin–orbit coupling. The free electrons' damping isn't calculated, but taken as 0.1 eV. The transitions between bands are smeared by 0.1 eV, and their lifetimes, which would smooth peaks and dips, are left out.", "A reflectance is a flat surface's at normal incidence, and the colour is that of its mirror reflection in daylight. They and ε are means over polarisations. The film is free-standing and has that mean ε, and the sunlight is AM1.5G. The sphere is far smaller than the wavelength, and a value for a range is a mean over photon energy.", "r²SCAN misplaces the f levels of La, so the transitions from or to them are unreliable.", "The lowest plasmon is taken as the first energy at which ε₁ rises through zero with an ε₂ under 2, or under 5 if that zero is sharp. The strongest peak of energy loss can lie far higher. Over 8 eV ε₁ often grazes zero, so the plasmon can be many eV wide, and another zero could have counted. Its energy hasn't been tested against measurement."], "values": {"unscreened_plasma_energy_of_free_electrons_eV": 3.56, "least_unscreened_plasma_energy_over_polarisations_eV": 3.07, "polarisation_of_plasmon_and_onset": "across c", "lowest_plasmon_eV": 11.18, "interband_onset_eV": null, "reflectance_percent": {"450 nm": 53, "550 nm": 60, "633 nm": 58, "650 nm": 57}, "permittivity_at_633_nm": {"ε1": -2.3, "ε2": 22}, "interband_ε2": {"0.5 eV": 51, "0.75 eV": 41, "1 eV": 34, "1.25 eV": 28, "1.5 eV": 24, "2 eV": 22, "3 eV": 9.9, "5 eV": 7.9}, "plasmonic_quality_−ε1/ε2_at_633_nm": 0.1, "colour_CIELAB": {"L*": 81, "a*": -3, "b*": 5, "C*": 6}, "sunlight_absorbed_by_an_opaque_piece_percent": 41, "daylight_through_a_10_nm_film_percent": 23, "width_of_hyperbolic_range_eV": 0.0, "absorption_of_a_small_sphere_in_water_um2_per_um3": {"400 to 700 nm": 19, "700 to 1350 nm": 5.4}, "mean_interband_ε2_from_800_to_2500_nm": 35}, "structure": {"cell": {"a": 3.699, "c": 17.102}, "sites": [["La", "2g", 0, 0, 0.1044], ["La", "2g", 0, 0, 0.3682], ["Pd", "1c", 0.5, 0.5, 0], ["In", "1d", 0.5, 0.5, 0.5], ["In", "2h", 0.5, 0.5, 0.2373]], "relaxed_in": "r²SCAN", "starting_structure": "a calculated one from the Alexandria database"}, "ground_state": {"method": "r²SCAN", "program": "dft", "energy_above_hull_meV_per_atom": 54, "magnetic_order": "none"}, "notes_on_the_results": {"notes": ["The free electrons' plasma energy is 3.56 eV (3.8 across c and 3.1 along c). The plasmon is given for light polarised across c, where the crystal conducts best. That polarisation's ε₁ first rises through zero at 1.15 eV, but with an ε₂ of 31 that is too damped to count as a plasmon. The lowest zero that is sharp, or has little loss, is the plasmon at 11.18 eV.", "Up to 8 eV, the mean ε₂ of the transitions between bands has a local peak of 9.4 at 4.6 eV. For light polarised across c, the ε₂ of the transitions between bands is already over 1 at 0.3 eV, the lowest energy that is looked at, so no onset is given. A clear window, in which it stays under 1 just above the plasmon, is looked for only where the plasmon lies under 5 eV.", "The absorption of a small sphere of it in water has no strong, clear peak between 0.5 and 5 eV, but rises to 66 μm² per μm³ by 5 eV. The sphere's plasmon needs ε₁ near −3.5 and a small ε₂.", "From 4.03 eV to 4.98 eV, ε₁ is negative for one polarisation and positive for another, and that is the widest of several such stretches. But to count as hyperbolic it has to be larger in size than ε₂ in both, and no such range is 0.05 eV wide. Within that stretch it comes nearest at 4.58 eV, where ε is −2.4 + 9.8i across c and 2.1 + 8.3i along c."]}, "run_times": {"this_property": ["r²SCAN single point with independent-particle optics (8 atoms, 288 k-points, 171 bands, k·p interpolation between the k-points): 2.4 min on 4 vCPUs (AMD EPYC)."]}}